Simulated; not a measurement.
{"formula": "LaOCl", "space_group": "P4/nmm", "property": "an insulator's quasiparticle gap, with spin–orbit coupling", "method": {"name": "G₀W₀ with spin–orbit coupling, starting from the crystal as relaxed in r²SCAN", "program": "dft", "run_in": "G₀W₀ with spin–orbit coupling", "as_run": ["G₀W₀ from r²SCAN, by the DFT code, on the structure that r²SCAN relaxed in the DFT code, with the screening's full dependence on frequency and without phonons. Each band edge is then moved as spin–orbit coupling moves it in r²SCAN. G₀W₀'s gap includes the effect of the self-energy's off-diagonal terms."], "by_quantity": ["band gap, least direct gap: G₀W₀ from r²SCAN, plus r²SCAN's shift by spin–orbit coupling"], "in_general": "One step of many-body perturbation theory corrects the band edges, usually r²SCAN's. With elements beyond Ni, each then moves as spin–orbit coupling moves it in r²SCAN. Excitons and phonons are left out. On 23 heavy-atom crystals it missed measured gaps by 0.2 eV on average and 0.9 at worst, mostly too wide. Beyond those, CsF's was 0.8 too narrow. Those tests extrapolated the basis, where this calculation takes the DFT code's correction for it, and their errors needn't hold where compact d or f levels form a band edge. None of these tests had the self-energy's off-diagonal terms. The DFT code calculates the quasiparticle levels, and r²SCAN's with and without the coupling. Our own scripts extrapolate the first in k-points, apply the DFT code's correction for the incomplete basis and the effect of its off-diagonal terms, interpolate them onto the crystal's denser bands, and add the coupling's effect.", "caveats": ["No parameter was fitted to measurement, but r²SCAN is G₀W₀'s usual start here because it came nearest to measured gaps in tests, which may have included this crystal."]}, "caution": "Some of these results are doubtful; see the notes after them.", "structure": {"origin_choice": 2, "cell": {"a": 4.119, "c": 6.947}, "sites": [["La", "2c", 0.25, 0.25, 0.1744], ["O", "2a", 0.75, 0.25, 0], ["Cl", "2c", 0.25, 0.25, 0.6317]], "relaxed_in": "r²SCAN", "starting_structure": "a measured one from the Crystallography Open Database"}, "values": {"band_gap_by_G₀W₀_plus_r²SCAN's_shift_by_spin–orbit_coupling_in_eV": 6.44, "least_direct_gap_by_G₀W₀_plus_r²SCAN's_shift_by_spin–orbit_coupling_in_eV": 6.44, "excess_of_the_least_direct_gap_over_the_band_gap_by_G₀W₀_plus_r²SCAN's_shift_by_spin–orbit_coupling_in_eV": 0}, "notes_on_the_results": {"notes": ["G₀W₀ from r²SCAN, by the DFT code, on the structure that r²SCAN relaxed in the DFT code, with the screening's full dependence on frequency and without phonons. Each band edge is then moved as spin–orbit coupling moves it in r²SCAN. G₀W₀'s gap includes the effect of the self-energy's off-diagonal terms.", "Band gap in G₀W₀, with spin–orbit coupling: 6.44 eV, direct, at Γ. Other k-points, in another valley or along a flat band, lie so near an edge in energy that whether the gap is direct is too close to tell. Taken at face value, the valence band is about as high at a point near k = (0.14, 0.14, 0) as at Γ. Here k is in the reciprocal axes of the conventional cell. Without the coupling the band gap is 6.44 eV. The steps and the error that follow are of that gap.", "In r²SCAN, G₀W₀'s two edge states lie 4.58 eV apart. With bare exact exchange in place of r²SCAN's exchange and correlation they would lie 16.1 eV apart, so screening and the bands' mixing together take back 9.7 eV. The quasiparticles' weights Z are 0.77 at the top and 0.81 at the bottom.", "Convergence: 64 k-points, with the screening and the empty bands cut off at 100 eV, give an unconverged 6.79 eV between the two states that form the edges once the basis is corrected, but before the bands mix. Extrapolating the mesh, from 32 and 64 points, changes that by −0.01 eV. The DFT code's own correction for the incomplete basis, taken from two further runs on that finer mesh, one without it and one with it and with the program's own choice of bands and screening cutoff, changes it by +0.09 eV. The self-energy's off-diagonal terms, which let the bands mix, are from one more run on that mesh, with more bands, and change the gap by −0.43 eV. An edge lies between the mesh's points, where the correction is interpolated. The numerical error is about ±0.26 eV, mostly from the basis. That error's share from the basis isn't measured for this crystal, but is taken as 40% of the correction, and at least 0.25 eV. That of the mixing is taken as 1% of the gap.", "r²SCAN can mix the empty f levels of La with the d levels, which the off-diagonal terms can undo. The weights Z, the gaps between the same states and any remark on the bands' order are for the states before they mix. The compact f levels of La converge very slowly with the basis in GW, so where they form a band edge, the gap rests on the DFT code's correction for that basis, and may be off by a few tenths of an eV.", "The self-energy's off-diagonal terms, which G₀W₀ usually leaves out, are included here."], "on_the_method": {"caveats": ["r²SCAN can mix the empty f levels of La with the d levels, which the off-diagonal terms can undo. The weights Z, the gaps between the same states and any remark on the bands' order are for the states before they mix. The compact f levels of La converge very slowly with the basis in GW, so where they form a band edge, the gap rests on the DFT code's correction for that basis, and may be off by a few tenths of an eV.", "The self-energy's off-diagonal terms, which G₀W₀ usually leaves out, are included here.", "An edge lies between the mesh's points, where the correction is interpolated. The numerical error is about ±0.26 eV, mostly from the basis. That error's share from the basis isn't measured for this crystal, but is taken as 40% of the correction, and at least 0.25 eV. That of the mixing is taken as 1% of the gap."], "uncertainty_of_the_calculation": {"band gap": "0.26 eV"}}}, "run_times": {"this_calculation": ["G₀W₀@r²SCAN quasiparticle energies with their ground state, 2 runs (6 atoms, 292 bands, 100 eV screening cutoff): 24 s (32 k-points) and 44 s (64 k-points) on 4 vCPUs (Intel Xeon).", "G₀W₀@r²SCAN quasiparticle energies without the basis correction, with their ground state (6 atoms, 64 k-points, 292 bands, 100 eV screening cutoff): 2.5 min on 4 vCPUs (Intel Xeon).", "G₀W₀@r²SCAN quasiparticle energies with the basis correction, with their ground state (6 atoms, 64 k-points, 216 bands, 100 eV screening cutoff): 2.5 min on 4 vCPUs (Intel Xeon).", "G₀W₀@r²SCAN quasiparticle energies with the basis correction and off-diagonal terms, with their ground state (6 atoms, 64 k-points, 257 bands, 100 eV screening cutoff): 2.6 min on 4 vCPUs (Intel Xeon).", "r²SCAN single point with band energies, 2 runs (6 atoms, 72 k-points): 3 s (bands at 11 k-points) and 7 s (bands at 1 k-point) on 4 vCPUs.", "r²SCAN+SOC single point with band energies (6 atoms, 72 k-points, with a search for the band edges over many further k-points): 12 s on 16 vCPUs (Intel Xeon).", "Together these used 38 vCPU-minutes."]}}